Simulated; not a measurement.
{"formula": "V3ZnN", "space_group": "Cmcm", "property": "optical response and colour of a metal", "method": {"name": "r²SCAN", "program": "dft", "known_error": "In our tests on 21 metals, its reflectance near 633 nm missed the measured one by 4 percentage points in the median, but by 19 to 28 in copper, TiN and AuAl₂, and in an earlier test by 38 in VN."}, "notes": ["The spectrum is that of independent particles, without local fields or spin–orbit coupling. The free electrons' damping isn't calculated, but taken as 0.1 eV. The transitions between bands are smeared by 0.1 eV, and their lifetimes, which would smooth peaks and dips, are left out.", "A reflectance is a flat surface's at normal incidence, and the colour is that of its mirror reflection in daylight. They and ε are means over polarisations. The film is free-standing and has that mean ε, and the sunlight is AM1.5G. The sphere is far smaller than the wavelength, and a value for a range is a mean over photon energy.", "These are the figures of the magnetic order that is given, and can change much with that order. The plasma energy and colour can be far off if the moments are false.", "The lowest plasmon is taken as the first energy at which ε₁ rises through zero with an ε₂ under 2, or under 5 if that zero is sharp. The strongest peak of energy loss can lie far higher. Over 8 eV ε₁ often grazes zero, so the plasmon can be many eV wide, and another zero could have counted. Its energy hasn't been tested against measurement."], "caution": "The crystal's structure or ground state is in some doubt; see the notes after the results.", "values": {"unscreened_plasma_energy_of_free_electrons_eV": 2.04, "least_unscreened_plasma_energy_over_polarisations_eV": 1.22, "polarisation_of_plasmon_and_onset": "along b", "lowest_plasmon_eV": 18.16, "interband_onset_eV": null, "reflectance_percent": {"450 nm": 56, "550 nm": 55, "633 nm": 57, "650 nm": 57}, "permittivity_at_633_nm": {"ε1": 1.4, "ε2": 25}, "interband_ε2": {"0.5 eV": 71, "0.75 eV": 63, "1 eV": 49, "1.25 eV": 36, "1.5 eV": 30, "2 eV": 25, "3 eV": 18, "5 eV": 7.7}, "colour_CIELAB": {"L*": 79, "a*": 1, "b*": 0, "C*": 1}, "sunlight_absorbed_by_an_opaque_piece_percent": 41, "daylight_through_a_10_nm_film_percent": 19, "width_of_hyperbolic_range_eV": 0.0, "absorption_of_a_small_sphere_in_water_um2_per_um3": {"400 to 700 nm": 12, "700 to 1350 nm": 4.2}, "mean_interband_ε2_from_800_to_2500_nm": 48}, "structure": {"cell": {"a": 2.89, "b": 10.073, "c": 8.073}, "sites": [["V", "4c", 0, 0.0335, 0.25], ["V", "8f", 0, 0.3709, 0.026], ["Zn", "4c", 0, 0.7524, 0.25], ["N", "4a", 0, 0, 0]], "relaxed_in": "r²SCAN", "starting_structure": "a calculated one from the Alexandria database"}, "ground_state": {"method": "r²SCAN", "program": "dft", "energy_above_hull_meV_per_atom": 73, "magnetic_order": "antiferromagnetic"}, "notes_on_the_results": {"notes": ["The free electrons' plasma energy is 2.04 eV (2.3 along a, 2.4 along b and 1.2 along c). The plasmon is given for light polarised along b, where the crystal conducts best. That polarisation's ε₁ first rises through zero at 0.24 eV, but with an ε₂ of 105 that is too damped to count as a plasmon. The lowest zero that is sharp, or has little loss, is the plasmon at 18.16 eV.", "Up to 8 eV, the mean ε₂ of the transitions between bands has a local peak of 8.1 at 6.2 eV. For light polarised along b, the ε₂ of the transitions between bands is already over 1 at 0.3 eV, the lowest energy that is looked at, so no onset is given. A clear window, in which it stays under 1 just above the plasmon, is looked for only where the plasmon lies under 5 eV.", "At 633 nm, by axis, ε is 2.6 + 26i along a, −0.68 + 27i along b and 2.1 + 23i along c. Depending on the polarisation, it reflects 56% along a, 59% along b and 55% along c, a contrast of 4 points.", "The absorption of a small sphere of it in water has no strong, clear peak between 0.5 and 5 eV, but rises to 66 μm² per μm³ by 5 eV. The sphere's plasmon needs ε₁ near −3.5 and a small ε₂.", "From 6.05 eV to 6.87 eV, ε₁ is negative for one polarisation and positive for another, and that is the widest of several such stretches. But to count as hyperbolic it has to be larger in size than ε₂ in both, and no such range is 0.05 eV wide. Within that stretch it comes nearest at 6.20 eV, where ε is 1.3 + 7.4i along a, −1.6 + 9.0i along b and −1.1 + 7.8i along c.", "The remaining notes are on the crystal's structure and ground state.", "DFT often gives a metal weak moments that the real one lacks, so this one's may not be real."]}, "run_times": {"this_property": ["r²SCAN single point with independent-particle optics (10 atoms, 800 k-points, 400-point k-mesh for the optics, 127 bands, k·p interpolation between the k-points, spin-polarised): 93 s on 16 vCPUs (AMD EPYC)."]}}